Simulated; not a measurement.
{"property": "XPS core-level shifts at a defect", "host": "zinc-blende ZnS", "formula": "ZnS", "space_group": "F-43m", "defect": "Cu on a site of Zn", "symbol": "Cu_Zn(-1)", "charge": -1, "series": ["Core-level shifts of the host's atoms around a guest on a site of Zn in zinc-blende ZnS"], "method": "Every value is calculated by DFT, and not measured, in the plane-wave PAW program VASP 6.6.1. The cell has 216 sites, on a lattice from r²SCAN in our DFT code, with one mean-value k-point, a cutoff of 320 eV, a finer grid for the density than usual and the PAW files Cu, S_GW and Zn. The start is the lowest state of this charge in an earlier search of many sites, shapes and spins, in r²SCAN and HSE06. Its relaxation is in the meta-GGA r²SCAN, as a closed shell. That state's bonds, charges and core levels are used to choose at most three atoms, within 5.5 Å of the defect. On that structure, r²SCAN, the screened hybrid HSE06 and the GGA PBEsol give each one's binding energy as the difference of two total energies (ΔSCF), without and with a whole core hole. Its electron leaves the cell, the valence electrons relax, and the atoms and the other core electrons are held. The hole has no spin, and there is no spin–orbit coupling. Such an energy holds a constant of the PAW file, so only its shift is given, from a reference in the same supercell. Our own code aligns each cell with the perfect one by its far atoms' core levels, and takes out the potential of a charged defect's images, as Kumagai and Oba's point charges (Phys. Rev. B 89, 195205) in the crystal's calculated static permittivity. Bader charges are from critic2, with the smooth valence density summed in the whole density's basins, so they can differ from all-electron ones. The warm-ups start from neutral atoms' density, which in a charged cell draws a harmless warning from VASP's mixer (BRMIX).", "definitions": "A positive shift is to a higher binding energy. It's that between two peaks of one sample, with one Fermi level, in the limit of few defects. A defect that moves the Fermi level also moves all the peaks together, which isn't counted. A charged defect's own potential is counted, with no screening by free carriers or by a nearby defect of the other sign. The initial-state part is from the Kohn–Sham core level in the ground state, and the screening part is the rest, which is negative where the electrons screen the hole better than at the reference. The final state is the one that an SCF with a closed shell reached, and there are no satellites, widths or intensities. Few atoms lie beside a dilute defect, so a shift doesn't show that its peak could be seen. A small v is a vacancy.", "lab_check": "This method missed its lab check, whose mark was a mean miss of 25%. On 36 shifts of a host's atom with one or two known bonds changed, r²SCAN's mean miss was 0.63 eV, or 56% of the measured shifts' mean size (59% in HSE06 and 52% in PBEsol). Of the 34 that were measured at 0.3 eV or more, it gave 33 the right sign and 1 almost no shift, but it gave the smaller shift of Si–H in silicon the wrong sign. All are lines of O, C, Si, Ge or As, so no metal's line was checked, and none was measured at a lone defect in a bulk crystal. They are of the same bond at a surface, at an interface or in a film, where its strain, screening and charge differ. Our shift was too large in 13 of the 14 where our defect was charged (mostly O–H), and too small in 15 of the 22 where it was neutral. On 6 shifts between two forms of a guest, mostly in heavily doped or implanted samples, r²SCAN's mean miss was 2.55 eV (89%), with every sign right. Most of that miss is from two shifts in SiO₂ between forms of opposite charge, which it made about 2.5 times too large.", "known_error": "In our tests in r²SCAN, a cell about twice as large moved 35 shifts at 16 charged defects by a mean 0.02 eV (1.5% of their mean size) and at most 0.08, and 12 shifts at 6 neutral ones by a mean 0.04 eV (6%) and at most 0.15, at a deep defect in silicon. A cutoff of 600 eV with harder PAW files for the light elements moved 20 shifts by a mean 0.01 eV (0.7%). Like atoms' core levels in the perfect cells differ by up to 0.04 eV, and mostly by under 0.01, so a shift of under 0.1 eV means little. Searching 47 defects again, with three times the random moves, found a state that was over 0.1 eV lower at 5 of their 154 stable charges (3%), all in oxides.", "notes": ["Cu's own line isn't given, as this defect is the reference for Cu's other forms in this crystal.", "In our tests on a few gas molecules, the frozen core of this PAW file for S made S 2p shifts about 6% larger than all-electron ΔSCF's in PySCF."], "lines": [{"line": "S 2p", "atom": "S5", "which": "the S whose bonds the defect changes most, or one of several such, which is on or near a site of its own, 2.3 Å from the nearest part of the defect", "neighbours_in_r²SCAN": "3 Zn at 2.30 Å and 1 Cu at 2.31 Å", "Bader_charge_in_r²SCAN_e": -0.92, "against": "the line of S in the perfect crystal", "shift_eV": {"r²SCAN": -0.71, "HSE06": -0.75, "PBEsol": -0.65}, "agreement_between_methods": "The three methods agree on the sign. They span 0.10 eV, or 14% of their mean size.", "parts_in_r²SCAN_eV": {"initial_state": -0.71, "screening": 0.0}, "alignment_and_images_included_in_r²SCAN_eV": -0.28, "reference_sites_in_r²SCAN": [{"neighbours": "4 Zn at 2.33 Å", "Bader_charge_e": -0.94}]}, {"line": "Zn 2p", "atom": "Zn14", "which": "of the Zn at and around the defect, the one with the largest initial-state shift, which is on or near a site of its own, 3.8 Å from the nearest part of the defect", "neighbours_in_r²SCAN": "4 S at 2.30 to 2.35 Å", "Bader_charge_in_r²SCAN_e": 0.93, "against": "the line of Zn in the perfect crystal", "shift_eV": {"r²SCAN": -0.47, "HSE06": -0.48, "PBEsol": -0.45}, "agreement_between_methods": "The three methods agree on the sign. They span 0.03 eV, or 6% of their mean size.", "parts_in_r²SCAN_eV": {"initial_state": -0.46, "screening": -0.01}, "alignment_and_images_included_in_r²SCAN_eV": -0.27, "reference_sites_in_r²SCAN": [{"neighbours": "4 S at 2.33 Å", "Bader_charge_e": 0.94}]}], "structure_in_r²SCAN": {"shape": "One Cu lies on a 4-fold site of Zn, with 4 S at 2.30 to 2.31 Å.", "largest_force_eV_per_Å": 0.01, "triplet_above_the_closed_shell_at_this_structure_and_k_point_eV": 2.66, "nearest_and_most_shifted_atoms": {"columns": "atom, x, y and z (Å from the defect's middle), Bader charge (e), and initial-state shift (eV; S 2p and Zn 2p) from its own site in the perfect crystal, or for one of the defect's own atoms from its reference", "rows": ["Cu1 0.000 0.000 0.000 +0.49 –", "S2 -1.329 -1.330 1.330 -0.92 -0.70", "S3 -1.330 1.332 -1.331 -0.92 -0.70", "S4 1.331 -1.331 -1.331 -0.92 -0.70", "S5 1.332 1.331 1.332 -0.92 -0.71", "Zn6 -2.665 -2.667 0.027 +0.93 -0.46", "Zn7 -2.667 -0.027 2.665 +0.93 -0.46", "Zn8 2.666 -0.027 -2.666 +0.93 -0.46", "Zn9 -0.026 -2.665 2.667 +0.93 -0.46", "Zn10 -2.666 0.026 -2.666 +0.93 -0.46", "Zn11 -2.667 2.667 -0.027 +0.93 -0.46", "Zn12 2.667 -2.667 -0.026 +0.93 -0.46", "Zn13 -0.026 2.667 -2.667 +0.93 -0.46", "Zn14 0.027 2.666 2.668 +0.93 -0.46", "Zn15 2.668 0.026 2.666 +0.93 -0.46", "Zn16 2.667 2.667 0.027 +0.93 -0.46"]}, "primitive_cell_Å": ["2.6951 -2.6951 0.0000", "-2.6951 0.0000 -2.6951", "2.6951 2.6951 0.0000"], "supercell_matrix": [[-3, 0, 3], [-3, 0, -3], [-3, -6, -3]], "nearest_image_Å": 16.2}, "run_times": ["r²SCAN relaxation in VASP, with core levels and a triplet's single point (216 atoms): 2,669 s on 16 vCPUs (Intel Xeon).", "r²SCAN relaxation of the perfect cell in VASP, with core levels (216 atoms): 794 s on 16 vCPUs (Intel Xeon).", "r²SCAN single point in VASP, and its Bader charges in critic2, 2 runs (216 atoms): 1,121 to 1,267 s each on 16 vCPUs (AMD EPYC, Intel Xeon).", "r²SCAN single points without a core hole and with each, in VASP, from a semilocal warm-up, 3 runs (216 atoms): 1,336 to 3,608 s each on 16 vCPUs (AMD EPYC).", "HSE06 single point without a core hole, in VASP, from a semilocal warm-up, 2 runs (216 atoms): 3,442 to 5,448 s each on 16 vCPUs (AMD EPYC, Intel Xeon).", "HSE06 single point with a core hole, in VASP, from a semilocal warm-up, 4 runs (216 atoms): 3,614 to 4,248 s each on 16 vCPUs (AMD EPYC, Intel Xeon).", "PBEsol single points without a core hole and with each, in VASP, from a semilocal warm-up, 3 runs (216 atoms): 1,178 to 1,288 s each on 16 vCPUs (AMD EPYC, Intel Xeon).", "PBEsol single point without a core hole, in VASP, from a semilocal warm-up (216 atoms): 475 s on 16 vCPUs (AMD EPYC)."]}